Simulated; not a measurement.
{"formula": "CaPdSi", "space_group": "P2_13", "property": "Bader charges", "method": {"name": "r²SCAN, with Bader's analysis of the density", "program": "our DFT code", "known_error": "In our tests on over 100 crystals, our DFT code's and VASP's mean charges of an element differed by 0.01 e in the median, and by about 0.3 e at most, in perchlorates, where our DFT code's match a calculation with all the electrons."}, "notes": ["A Bader charge is not an oxidation state: in a salt it's usually smaller, and in an alloy it also counts how the atoms share the space.", "Our own script averages the atoms' charges, and gives any maximum of the density on a bond between two like atoms of a non-metal or metalloid to those atoms.", "Electrons between the atoms, as in an electride, count as an atom's unless the density has a maximum there."], "caution": "The crystal's structure or ground state is in some doubt; see the notes after the results.", "values": {"mean_charges_e": {"Ca": 1.42, "Pd": -1.56, "Si": 0.14}, "mean_basin_volumes_Å3": {"Ca": 14.8, "Pd": 28.5, "Si": 20.7}}, "structure": {"cell": {"a": 6.351}, "sites": [["Ca", "4a", 0.1228, 0.1228, 0.1228], ["Pd", "4a", 0.4164, 0.4164, 0.4164], ["Si", "4a", 0.8283, 0.8283, 0.8283]], "relaxed_in": "r²SCAN", "starting_structure": "a calculated one from the Alexandria database"}, "ground_state": {"method": "r²SCAN", "program": "our DFT code", "energy_above_hull_meV_per_atom": 44, "magnetic_order": "none"}, "notes_on_the_results": {"notes": ["The remaining notes are on the crystal's structure and ground state.", "Another structure of this formula, one from the Materials Project in space group P2_1/c, lies 37 meV per atom below the crystal."]}, "run_times": {"this_property": ["Our DFT code, r²SCAN single point with Bader charges (12 atoms, 432 k-points): 32 s on 4 vCPUs (Intel Xeon)."]}}